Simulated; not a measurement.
{"fragment": "RuOF4", "formula": "RuOF4", "covered_by": "CH3*, 6 in the cell, or 5.9 a nm²", "face": "Ru(0001)", "about": "Part of a network of reactions for the thermal atomic layer deposition of Ru on itself. The slab was cut from the crystal at rev-vdW-DF2's lattice (a = 2.711, c = 4.276 Å), and is 6.4 Å thick, with its lowest 50% of atoms held. In rev-vdW-DF2's tests of this slab with Cl, CO and an adatom, a finer k-mesh than the energies' moved an energy of adsorption by up to 0.01 eV (0.5%), a wider cell (where the site was the same) by 0.01 eV (0.6%), and more held layers by 0.07 eV (3.3%), where the percentages are of those energies' mean size.", "method": "Plane-wave PAW DFT in our DFT code. rev-vdW-DF2 made the structures and vibrations, from starts that learned potentials proposed, and r²SCAN+rVV10, optB88-vdW and RPBE are single points on those structures. optB88-vdW is close kin to rev-vdW-DF2, so their agreement shows little. RPBE has no dispersion, so it binds large fragments too weakly, to the slab and to each other. A star marks what is adsorbed. Energies are electronic, with no zero-point energy unless they say so. PET-MAD ran with D3 dispersion. The slab is Ru64, with its lowest 32 atoms held, in a cell of 1.02 nm² by 22.5 Å, with a dipole correction. Its k-mesh is 2×2 shifted for structures and 3×3 shifted for energies, which are extrapolated from a Gaussian smearing of 0.2 eV. Each energy had a search for lower electronic states. rev-vdW-DF2's also tested for a magnet, and the other methods have spin only where it found one. In a bond or a structure the slab's atoms are marked (s) and the layer's (l), and z is from the slab's highest atom under the layer alone. Atoms count as bonded within 1.22 times the sum of their covalent radii plus 0.1 Å, and hollows of different stacking aren't told apart. Wavenumbers are with the slab held still, so by the reduced mass the stretch of a bond to one of its atoms is too low, by up to about half where that atom is much the lighter. The layer is held still too, so the stretch of a heavy atom's bond to one of its light atoms can be several times too low. The layer's copies are spectators, and whatever the equation names is added to them. Every structure has that same count, which stay whole on the slab but are arranged anew, and its energy is taken against the layer alone, as its own search arranged it, which needn't be the lowest way. What is added can squeeze the spectators into the rest of a small cell, which can cost more than on a wide face at this coverage. Only a metal atom that is added, bare or in a complex, may bond to spectators, and not if one of its ligands is their like. Any other bond to one counts as another species, and so as another step. Whether such a layer would form, or last at a process's temperature, isn't tested here.", "the_layer_alone_in_rev-vdW-DF2": {"copies_by_their_bonds": {"C to 3 Ru": 4, "C to 2 Ru": 2}}, "known_errors": ["Against 9 binding energies of H, O and small molecules on Ru, Rh and Ir, derived from measurements, the mean absolute error was 0.33 eV (29% of the mean size) in rev-vdW-DF2, 0.49 (43%) in r²SCAN+rVV10, 0.33 (29%) in optB88-vdW and 0.29 (25%) in RPBE. In rev-vdW-DF2, all of them were too strong. RPBE's error is mostly that of NH₃ and two alkanes, which it binds too weakly or not at all. In rev-vdW-DF2, 7 differences between them of over 0.2 eV (0.61 on average) were 25% off, and 100% had the right sign. So rev-vdW-DF2 missed our pass mark (0.2 eV and 25%, with differences under 50% off and 85% right in sign). Trends between faces are barely tested. No measured case had a halogen, a precursor or a large ligand, or was on Mo or a compound.", "In all 26 whole reactions that were checked against tabulated enthalpies (of metal halides, carbonyls and RuO₄), all four methods put the way from the gaseous precursor to the film too far uphill, by a mean 1.6 to 1.9 eV a molecule (47% to 57% of the mean size). Their spread doesn't show this error, and how it's shared among the steps is unknown.", "That check is of clean faces. Among spectators only two values were checked, water's binding among O on Ru and CO's barrier to burning among O on Rh (with 0.44 of a layer, against the measured 0.5), and the mean absolute error was 0.18 eV (20% of the mean size) in rev-vdW-DF2, 0.33 (37%) in r²SCAN+rVV10, 0.18 (21%) in optB88-vdW and 0.27 (30%) in RPBE. These are too few for a pass.", "A lower arrangement may exist. A fragment that is no step's reactant has seldom had such a start.", "Of 161 random states and tops on covered faces, a search twice as long from another seed found one lower by over 0.1 eV for 29 (18%), by 1.12 eV at most, and only a higher one for 25. It found one for 1 of the 2 that had none.", "In 14 random cases with no spin in the narrower cells, VASP's r²SCAN+rVV10 gave the saddles' heights over their two ends within 0.008 eV of this program's on average (1.0% of their mean size), and 0.04 eV at worst."], "search": "The learned potential PET-MAD relaxed 56 starts, and then 32 changes to the lowest. The starts brought the free molecule down onto the layer or into a hole in it, or took its poses from the clean face, so a lower form may lie behind a barrier. Another learned potential relaxed the lowest again. DFT relaxed 5 of the proposed structures.", "reaction": "RuOF4(g) → RuOF4*", "its_energy_eV": {"covered": {"rev-vdW-DF2": -4.34, "r²SCAN+rVV10": -5.01, "optB88-vdW": -4.66, "RPBE": -2.32, "range": "2.69 eV, 66% of their mean size (0.67 eV without RPBE)", "signs": "agree"}, "clean": {"rev-vdW-DF2": -4.61, "r²SCAN+rVV10": -5.4, "optB88-vdW": -4.69, "RPBE": -2.98}}, "rise_from_the_clean_face_eV": {"rev-vdW-DF2": 0.27, "r²SCAN+rVV10": 0.39, "optB88-vdW": 0.03, "RPBE": 0.67, "range": "0.64 eV, 188% of their mean size (0.36 eV without RPBE)", "signs": "too near zero to tell"}, "in_rev-vdW-DF2": {"bonded": "Ru to 3 Ru; F to 1 Ru (×3); O to 2 Ru", "bonded_on_the_clean_face": "Ru to 3 Ru; F to 1 Ru (×3); O to 2 Ru", "bonds_to_the_slab_Å": {"Ru1–Ru(s)": [2.5, 2.61, 2.65], "F3–Ru(s)": [2.13], "F4–Ru(s)": [2.18], "F5–Ru(s)": [2.17], "O6–Ru(s)": [1.98, 2.2]}, "own_bonds_Å": {"Ru1–F2": 1.91, "Ru1–F3": 2.0, "Ru1–F4": 2.05, "Ru1–F5": 2.08, "Ru1–O6": 2.0}, "bader_charge_e": -1.89, "bader_charges_e": {"Ru1": 1.39, "F2": -0.56, "F3": -0.6, "F4": -0.63, "F5": -0.63, "O6": -0.86}, "work_function_eV": {"the_layer_alone": 3.84, "with_it": 5.63}, "wavenumbers_cm-1": "81 93 157 164 182 191 217 246 257 301 310 328 380 401 427 481 524 575", "to_the_nearest_spectators_Å": ["F4–H(l) 2.05", "F4–H(l) 2.71", "O6–H(l) 2.77"], "structure_Å": "Ru1 0.00 0.00 1.97; F2 0.00 0.22 3.87; F3 -1.66 -1.11 2.12; F4 1.17 -1.68 2.12; F5 1.84 0.97 2.00; O6 -1.17 1.58 1.56; Ru(s) -1.44 -1.06 0.01; Ru(s) 1.36 -1.10 0.03; Ru(s) -0.07 1.43 -0.08; Ru(s) 2.60 1.31 0.00; Ru(s) -2.78 1.28 0.09; H(l) 3.16 -1.45 2.53; H(l) 3.11 -3.58 2.05; H(l) -3.22 3.17 2.54"}, "run_times": ["a search for a fragment's layers with the learned potential PET-MAD (120 atoms): 2,572 s on 16 vCPUs (AMD EPYC).", "anneals by molecular dynamics, and relaxations with a learned potential, and not DFT (88 atoms): 100 s on one shared H100.", "relaxations with a learned potential, and not DFT, 2 runs (88 to 94 atoms): 2 s each on one shared H100.", "rev-vdW-DF2 relaxation of a slab in our DFT code, 9 runs (88 to 94 atoms): 51 to 380 s each on 16 vCPUs (AMD EPYC, Intel Xeon).", "rev-vdW-DF2 single point on a slab in our DFT code, with a search for lower electronic states, 6 runs (88 to 94 atoms): 25 to 759 s each on 16 vCPUs (AMD EPYC).", "a search for a fragment's poses with the learned potential PET-MAD (70 atoms): 624 s on 16 vCPUs (AMD EPYC).", "a search for a fragment's poses among spectators with the learned potential PET-MAD (94 atoms): 1,304 s on 16 vCPUs (Intel Xeon).", "r²SCAN+rVV10 single point on a slab in our DFT code, with a search for lower electronic states, 4 runs (88 to 94 atoms): 124 to 731 s each on 16 vCPUs (AMD EPYC, Intel Xeon).", "optB88-vdW single point on a slab in our DFT code, with a search for lower electronic states, 4 runs (88 to 94 atoms): 43 to 737 s each on 16 vCPUs (AMD EPYC, Intel Xeon).", "RPBE single point on a slab in our DFT code, with a search for lower electronic states, 4 runs (88 to 94 atoms): 43 to 315 s each on 16 vCPUs (AMD EPYC).", "rev-vdW-DF2 force constants of an adsorbate by finite differences in our DFT code (94 atoms): 1,576 s on 16 vCPUs (Intel Xeon).", "rev-vdW-DF2 relaxation with a molecule's height held in our DFT code, with the learned potential PET-MAD choosing the steps, 2 runs (94 atoms): 442 to 538 s each on 16 vCPUs (AMD EPYC)."]}